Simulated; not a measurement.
{"formula": "Na2(OH)F", "space_group": "P2_1/m", "property": "relaxed structure and formation energy", "method": {"name": "r²SCAN+rVV10", "program": "dft", "known_error": "On layered crystals in our tests, it missed measured formation enthalpies by 0.08 eV per atom and volumes by 1.9% on average. Its competing phases and elements may have used any of our builds. Put on one zero, their energies agreed within 0.13 meV per atom in nine of ten, but about one magnetic run in fifty ended in another state."}, "notes": ["A learned potential took the relaxation's first steps, and DFT finished it. No distortion of lower symmetry was looked for, except any that an order of spins or orbitals brings, so the crystal may be unstable against one.", "The hull is built from a list of measured and predicted phases of these elements, in the same method. Most of those were relaxed by a learned potential and then loosely by DFT, which in a few left the potential's cell as it was.", "The formation energy leaves out zero-point energy, which matters with so much hydrogen.", "A label such as Na1 counts that element's sites, in the structure's order.", "The formation energy is relative to bcc Na, O₂ molecules, H₂ molecules and F₂ molecules.", "Our list of phases has no other structure of this formula, so none was compared.", "The gap in r²SCAN+rVV10 is typically 20 to 30% too narrow, by our tests."], "structure": {"cell": {"a": 5.568, "b": 3.328, "c": 6.553, "beta": 116.85}, "sites": [["Na", "2e", 0.1997, 0.25, 0.4544], ["Na", "2e", 0.2287, 0.25, 0.9601], ["O", "2e", 0.7417, 0.25, 0.2708], ["H", "2e", 0.5783, 0.25, 0.2862], ["F", "2e", 0.7611, 0.25, 0.7709]], "relaxed_in": "r²SCAN+rVV10", "before_relaxation": {"source": "a calculated one from the Alexandria database", "space_group": "P2_1/m", "cell": {"a": 6.018, "b": 3.329, "c": 6.644, "beta": 105.92}, "sites": [["Na", "2e", 0.1755, 0.25, 0.4162], ["Na", "2e", 0.1961, 0.25, 0.9263], ["O", "2e", 0.7686, 0.25, 0.3178], ["H", "2e", 0.6008, 0.25, 0.2849], ["F", "2e", 0.7916, 0.25, 0.823]]}}, "values": {"formation_energy_eV_per_atom": -2.025, "energy_above_hull_meV_per_atom": 50, "cohesive_energy_eV_per_atom": 3.69, "band_gap_eV": 4.39, "gap_is_direct": true, "least_direct_gap_eV": 4.39, "density_g_per_cm3": 2.51, "volume_Å3_per_atom": 10.83, "magnetic_order": "none", "dimensions_of_bonding": 3, "is_polar": false, "nearest_neighbours_Å": {"O–H": 0.96, "Na–O": 2.28, "Na–F": 2.3}, "neighbours": {"Na1": "3 O (1 at 2.28 and 2 at 2.36 Å) and 3 F (2 at 2.30 and 1 at 2.87 Å) [NaO₃F₃ octahedron, uneven bonds, angles 74 to 98°]", "Na2": "3 O (2 at 2.30 and 1 at 2.65 Å) and 3 F (1 at 2.32 and 2 at 2.41 Å) [NaO₃F₃ octahedron, uneven bonds, angles 77 to 98°]", "O": "1 H at 0.96 Å and 6 Na (5 at 2.28 to 2.36 and 1 at 2.65 Å)", "H": "1 O at 0.96 Å, facing 2 F at 2.42 Å (O–H···F 134°)", "F": "6 Na (5 at 2.30 to 2.41 and 1 at 2.87 Å)"}, "shortest_distances_of_other_pairs_Å": {"Na–Na": 3.05}, "lowest_mixture_of_other_formulas": [{"formula": "NaOH", "space_group": "Pbcm", "share_of_atoms": 0.6, "formation_energy_eV_per_atom": -1.471, "structure_is_from": "the Materials Project"}, {"formula": "NaF", "space_group": "Fm-3m", "share_of_atoms": 0.4, "formation_energy_eV_per_atom": -2.981, "structure_is_from": "the Materials Project"}], "energy_above_that_mixture_meV_per_atom": 50}, "notes_on_the_results": {"notes": ["Through its 3 O and 3 F, each Na shares edges with 12 Na, and corners with 6 Na (Na–O/F–Na 165 to 173°).", "No moments survive from a start with parallel spins.", "The band gap is direct, at Γ."]}, "run_times": {"relaxation_and_ground_state": ["The learned potential PET-MAD, first guess at the structure, which DFT may not use (10 atoms): 11 s on 4 vCPUs (Intel Xeon).", "r²SCAN+rVV10 single point, 2 runs (10 atoms): 9 s (80 k-points, spin-polarised) and 11 s (360 k-points) on 4 vCPUs (Intel Xeon).", "r²SCAN+rVV10 relaxation, 2 runs (10 atoms): 8 s (96 k-points, 2 steps) and 14 s (80 k-points, 12 steps) on 16 vCPUs (Intel Xeon).", "r²SCAN+rVV10 single point with band energies (10 atoms, 96 k-points, bands at 174 k-points): 6 s on 16 vCPUs (Intel Xeon).", "r²SCAN+rVV10 single point with band energies (10 atoms, 96 k-points, bands at 12 k-points): 6 s on 4 vCPUs (Intel Xeon).", "Together these used 9.9 vCPU-minutes."]}}